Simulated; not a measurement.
{"formula": "YPdAl11", "space_group": "C2/m", "property": "orbital make-up of the electronic states", "method": {"name": "r²SCAN, with Löwdin's projections of the states", "program": "our DFT code", "known_error": "In our tests on 61 crystals, our DFT code and VASP agreed within 0.05 eV on a centre and 1 point on a share nine times in ten, but another choice of orbitals often changes a share by 10 to 60% of itself, and typically moves a centre by 0.1 eV, or by 0.3 for an early metal's d and 0.7 for a metal's p."}, "notes": ["Our DFT code projects the states on free atoms' orbitals, made orthogonal by Löwdin's method, and our own script averages over energy, so counts and shares are approximate.", "A shell's centre is the mean energy of the middle 80% of its filled states, over all its element's atoms, and its marks are the means around their 10% and 90% points. Its count includes its share of the bonds, so a formally empty shell has one too.", "Energies are from the Fermi level, and states are counted down to −12 eV, or −17 for Y 4d and Al 3p. A shell may have gaps between its marks, so its centre is a mean and needn't be a level. Weight in a distant band can pull a mark far out, and the centre too.", "Densities of states are of both spins, and are converged to about 5%, except beside narrow peaks and in dips. Those at the Fermi level are averaged over about 0.1 eV, so beside a steep edge they take in its tail.", "The rest of the states lies in shells that aren't named, such as most elements' outer s, or in no orbital, as between the atoms. Most metals' empty p shells aren't projected on, so their neighbours' counts and shares take in part of that weight.", "The d shell of Y is wide enough to take in part of the neighbours' states, so its weight in the filled states and at the Fermi level can be too high."], "values": {"filled_shells": {"Y 4d": {"electrons_per_atom": 2.2, "centre_eV": -2.61, "lower_mark_eV": -6.5, "upper_mark_eV": -0.4}, "Pd 4d": {"electrons_per_atom": 9.3, "centre_eV": -4.73, "lower_mark_eV": -6.2, "upper_mark_eV": -2.8}, "Al 3p": {"electrons_per_atom": 2.1, "centre_eV": -4.41, "lower_mark_eV": -8.8, "upper_mark_eV": -0.9}}, "states_at_the_fermi_level_per_eV_per_atom": 0.43, "mean_states_per_eV_per_atom_in_ranges_from_the_fermi_level": {"−1.5 to 0 eV": 0.34, "−0.3 to 0 eV": 0.4, "0 to 0.3 eV": 0.45, "0 to 1.5 eV": 0.46}, "shares_at_the_fermi_level_percent": {"Al 3p": 50, "Y 4d": 13, "Pd 4d": 4, "the rest": 33}, "states_at_the_fermi_level_per_eV_per_atom_of_its_element": {"Y 4d": 0.74, "Pd 4d": 0.21, "Al 3p": 0.25}}, "structure": {"cell": {"a": 5.176, "b": 12.646, "c": 7.153, "beta": 109.85}, "sites": [["Y", "2a", 0, 0, 0], ["Pd", "2d", 0, 0.5, 0.5], ["Al", "2c", 0, 0, 0.5], ["Al", "4e", 0.25, 0.25, 0], ["Al", "8j", 0.1082, 0.3914, 0.2227], ["Al", "8j", 0.1722, 0.177, 0.3548]], "relaxed_in": "r²SCAN", "starting_structure": "a calculated one from the Alexandria database"}, "ground_state": {"method": "r²SCAN", "program": "our DFT code", "energy_above_hull_meV_per_atom": 80, "magnetic_order": "none"}, "notes_on_the_results": {"notes": ["Within 1.5 eV of the Fermi level the density of states, per eV and atom and averaged over about 0.1 eV, is highest (0.48) at +1.30 eV. Within 1.5 eV of the Fermi level it is lowest (0.28) at the lower end of that range."]}, "run_times": {"this_property": ["Our DFT code, r²SCAN single point with density of states (13 atoms, 384 k-points, 2,250-point k-mesh for the density of states): 68 s on 16 vCPUs (Intel Xeon)."]}}